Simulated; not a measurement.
{"formula": "W3MoSe8", "space_group": "P-6m2", "property": "large polarons", "method": {"name": "r²SCAN+rVV10, by Fröhlich's model and Feynman's solution of it, from the band masses, the Born charges and the vibrations at Γ, with the response to a field in r²SCAN", "program": "dft", "known_error": "In our tests on six simple semiconductors and halides, the electrons' coupling lay within 20% of the value that follows from measurements in five (listed by Devreese, arXiv:cond-mat/0004497) and was half of it in CuCl (whose measured phonon we took from memory), and holes, edges of d or f bands and compounds of Pb, Bi or Po weren't tested."}, "notes": ["Spin–orbit coupling is left out. Where an edge is made of the levels of W or Se, other than s levels, it can change that carrier's mass severalfold, and the other values change with the mass.", "Masses are in electron masses, at the polar phonons' energy from each band edge, and α is the Fröhlich coupling. The model leaves out short-range forces, which can trap a carrier whatever its α.", "Here k is in the reciprocal vectors of the cell that is given."], "caution": "Some of these results are doubtful; see the notes after them.", "values": {"electron_frohlich_coupling": null, "electron_polaron_binding_meV": null, "electron_polaron_mass_m_e": null, "hole_frohlich_coupling": 0.023, "hole_polaron_binding_meV": 0.76, "hole_polaron_mass_m_e": 1.0, "mean_longitudinal_polar_phonon_meV": 34}, "structure": {"cell": {"a": 3.301, "c": 26.271}, "sites": [["W", "1a", 0, 0, 0], ["W", "2h", "1/3", "2/3", 0.2502], ["Mo", "1b", 0, 0, 0.5], ["Se", "2g", 0, 0, 0.1869], ["Se", "2g", 0, 0, 0.3136], ["Se", "2h", "1/3", "2/3", 0.0634], ["Se", "2h", "1/3", "2/3", 0.4369]], "relaxed_in": "r²SCAN+rVV10", "starting_structure": "an ordered model of a disordered alloy, made by putting other elements into a structure from the Materials Project or the Crystallography Open Database and relaxing it with the learned potential PET-OMat"}, "ground_state": {"method": "r²SCAN+rVV10", "program": "dft", "energy_above_hull_meV_per_atom": 1, "magnetic_order": "none"}, "notes_on_the_results": {"notes": ["ε∞ is 12.00 and ε₀ is 12.2, and 1/ε∞ − 1/ε₀, as a mean over directions, is 0.00115. The longitudinal polar modes that screen most lie between 31 and 38 meV.", "Electrons, at a point near k = (0.18, 0.18, 0): the conductivity mass is 0.63, and α uses ⟨√m⟩² = 0.60. Summed over the polar modes, α is 0.02, and with a mean phonon of 34 meV the length √(ħ/2mω) is 13.8 Å. The polaron is bound by 0.60 meV, and its mass is 0.63. None of these numbers for the electrons counts as a value, since in r²SCAN+rVV10 another valley at K, or a flat stretch of the band, lies within 0.05 eV of their edge, and the model leaves that out.", "Holes, at Γ: the conductivity mass is 1.0, and α uses ⟨√m⟩² = 0.94. Summed over the polar modes, α is 0.02, and with a mean phonon of 34 meV the length √(ħ/2mω) is 10.9 Å. The polaron is bound by 0.76 meV, and its mass is 1.0.", "Each band within 0.12 eV of an edge is calculated out to 0.4 Å⁻¹ from it, and interpolated smoothly between the calculated directions. The conductivity mass is from the carriers' mean squared speed in those bands, by Boltzmann's weights. Their kT is set to two fifths of the phonons' energy, so that a parabolic band's current would be carried at that energy.", "For the coupling and the range of masses, a band is taken as a parabola in each direction, which understates α and the polaron's mass where it flattens further out. Where it doesn't reach the phonons' energy, the parabola is fitted where it comes nearest to that, and is rough. In the coupling, a split-off band counts by its Boltzmann factor at 300 K, or is left out if it's over 0.04 eV away and flat in some direction. A polaron's mass is the conductivity mass times the factor that Feynman's whole solution gives for the ellipsoid that best fits its band.", "The lowest vibration at Γ, at 15 cm⁻¹, is too near zero to tell whether the crystal would distort.", "With so narrow a calculated gap, ε∞ and a light band's mass can be far off, and the polarons' values with them.", "The remaining notes are on the crystal's structure and ground state.", "At its size, the gap in r²SCAN+rVV10 is typically 20 to 40% too narrow, by our tests, and can be under half the real one."]}, "run_times": {"this_property": ["r²SCAN+rVV10 finite-difference Γ-point phonons with their ground state (12 atoms, 200 k-points): 2.8 min on 16 vCPUs (AMD EPYC).", "r²SCAN DFPT permittivity and Born charges with their ground state (12 atoms, 200 k-points, 200-point k-mesh for the density and further k-points of its own for the field's response): 48 s on 16 vCPUs (AMD EPYC).", "r²SCAN+rVV10 single point with band energies (12 atoms, 49 k-points, bands at 99 k-points): 15 s on 16 vCPUs (AMD EPYC).", "r²SCAN+rVV10 single point with band energies, 3 runs (12 atoms, 49 k-points): from 13 s (bands at 5 k-points) to 57 s (bands at 42 k-points) on 4 vCPUs, summing to 88 s.", "Together these used 67 vCPU-minutes."]}}